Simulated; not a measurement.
{"material": "β-Al₁.₅Ga₀.₅O₃/β-Al₁.₂₅Ga₀.₇₅O₃ on β-Al₁.₅Ga₀.₅O₃(010)", "family": "junctions of β-Ga₂O₃'s alloys", "design": {"substrate": "beta-Al1.5Ga0.5O3", "face": "010", "first": "beta-Al1.5Ga0.5O3", "second": "beta-Al1.25Ga0.75O3"}, "junction": "β-Al₁.₅Ga₀.₅O₃/β-Al₁.₂₅Ga₀.₇₅O₃ on β-Al₁.₅Ga₀.₅O₃(010)", "structure": "β-gallia", "substrate": "β-Al₁.₅Ga₀.₅O₃", "face": "(010)", "method": {"program": "dft", "version": "0.2.0 for most permittivities and relaxations of superlattices", "settings": "PAW at 520 eV. Each layer is relaxed in r²SCAN as a strained bulk crystal. Its band edges are those of a dielectric-dependent hybrid, which is PBE0 with its share of exact exchange set once to the inverse of the layer's electronic permittivity in r²SCAN. r²SCAN adds the shifts from a finer k-mesh and from spin–orbit coupling. The potentials at the atoms of an r²SCAN superlattice line up the two layers, whose middles are held while the interfaces relax, and the barriers are the mean of its two interfaces'."}, "check_against_measurements": {"summary": "The barrier for electrons was compared with 10 measured junctions of β-(Al,Ga)₂O₃ on β-Ga₂O₃ (Bhuiyan et al., 2020, 2021 and 2023; Wakabayashi et al., 2018), each a valence offset from photoemission plus measured gaps, with up to 52% Al, which was rounded to eighths. Its mean error was 0.07 eV in a value and 0.12 eV in a change between two junctions, but nine of the ten come from one laboratory and are uncertain by 0.15 to 0.2 eV, and four are on (100), which isn't offered here since its calculated value depends by up to 0.2 eV on where the alloy's cell is cut. The barrier for holes, on which the type of alignment rests, failed its check, and the face's effect, alloys with In or more Al, other substrates and the gaps are unchecked.", "properties": {"barrier for electrons": {"bar": "met", "least_change_taken_as_resolved": "0.2 eV"}}, "failed": {"barrier for holes": "an error in a change of 0.133 eV, against a bar of 0.06 and 0.125 for predicting no change"}}, "warnings": "An alloy is one small ordered cell, the interfaces are undoped, and the atoms don't vibrate. Whether a layer could be grown, or would relax its strain, separate or take another structure, is untested.", "definitions": "The barrier for electrons is the second layer's conduction edge less the first's, and that for holes is the first's valence edge less the second's. Of the four methods, the last is the result, and the only one that the check against measurements speaks of. The substrate only sets the lattice in the plane. Strain is positive under tension, against a lattice that in an alloy is interpolated linearly between calculated ones.", "barriers_from_the_first_layer_into_the_second_eV": {"r²SCAN": {"electrons": -0.169, "holes": -0.008}, "HSE06": {"electrons": -0.155, "holes": -0.013}, "dielectric-dependent hybrid": {"electrons": -0.184, "holes": -0.069}, "that hybrid with spin–orbit coupling": {"electrons": -0.184, "holes": -0.069}}, "calculated_alignment": "between straddling and staggered, as one barrier is under 0.1 eV", "layers": [{"material": "β-Al₁.₅Ga₀.₅O₃", "is_an_ordered_model_of_an_alloy": true, "strains_along_the_cell_vectors_in_the_plane_percent": [0.0, 0.0], "principal_strains_in_the_plane_percent": [0.0, 0.0], "strain_along_the_growth_percent": -0.4, "mean_bonds_A": {"Al–O": 1.926, "Al–O in tetrahedra": 1.77, "Ga–O in tetrahedra": 1.836}, "electronic_permittivity_r2scan": 3.15, "share_of_exact_exchange": 0.317, "orbitals_of_the_edges_r2scan": {"valence": {"O 2p": 0.98, "Al 3p": 0.01}, "conduction": {"O 2s": 0.3, "O 2p": 0.087, "Al 3s": 0.254, "Al 3p": 0.016, "Ga 4s": 0.34}}, "gap_eV": {"r²SCAN": 4.471, "HSE06": 5.606, "dielectric-dependent hybrid": 7.064, "that hybrid with spin–orbit coupling": 7.064}, "structure_before_relaxing_A": {"symbols": ["O", "O", "O", "O", "O", "O", "O", "O", "O", "O", "O", "O", "Al", "Al", "Al", "Al", "Al", "Al", "Ga", "Ga"], "cell": [[5.667, 0.0, 0.0], [-2.881247, 11.565508, 0.0], [0.0, 0.0, 2.942]], "positions": [[0.147964, 1.908309, 0.0], [2.692065, 2.000833, 0.0], [0.027321, 5.736492, 0.0], [2.758433, 5.829016, 0.0], [0.093688, 9.564675, 0.0], [2.637789, 9.657199, 0.0], [4.199056, 0.046262, 1.471], [1.534311, 3.781921, 1.471], [4.078412, 3.874445, 1.471], [-1.292659, 7.691063, 1.471], [1.251442, 7.783587, 1.471], [-1.413303, 11.519246, 1.471], [2.907938, 3.932273, 0.0], [-0.122185, 7.633235, 0.0], [1.318439, 1.850481, 1.471], [1.467315, 9.715027, 1.471], [4.245953, 1.040896, 0.0], [-1.4602, 10.524612, 0.0], [-0.019576, 4.741858, 1.471], [2.805329, 6.82365, 1.471]]}, "structure_after_relaxing_A": {"symbols": ["O", "O", "O", "O", "O", "O", "O", "O", "O", "O", "O", "O", "Al", "Al", "Al", "Al", "Al", "Al", "Ga", "Ga"], "cell": [[5.667, 0.0, 0.0], [-2.881247, 11.565508, 0.0], [0.0, 0.0, 2.930241]], "positions": [[0.162667, 1.8272, 0.0], [2.708492, 1.967221, 0.0], [0.027198, 5.819328, -0.0], [2.758555, 5.74618, 0.0], [0.077261, 9.598287, -0.0], [2.623086, 9.738308, -0.0], [4.198749, 0.071037, 1.465121], [1.543709, 3.716749, 1.465121], [4.049428, 3.843397, 1.465121], [-1.263675, 7.722111, 1.465121], [1.242045, 7.848759, 1.465121], [-1.412996, 11.494471, 1.465121], [2.879989, 3.889404, 0.0], [-0.094235, 7.676104, -0.0], [1.337631, 1.789571, 1.465121], [1.448122, 9.775937, 1.465121], [4.25369, 1.042102, -0.0], [-1.467937, 10.523406, 0.0], [-0.022983, 4.72872, 1.465121], [2.808737, 6.836788, 1.465121]]}}, {"material": "β-Al₁.₂₅Ga₀.₇₅O₃", "is_an_ordered_model_of_an_alloy": true, "strains_along_the_cell_vectors_in_the_plane_percent": [-0.4, -0.47], "principal_strains_in_the_plane_percent": [-0.48, -0.4], "strain_along_the_growth_percent": -0.35, "mean_bonds_A": {"Al–O": 1.923, "Al–O in tetrahedra": 1.778, "Ga–O in tetrahedra": 1.831}, "electronic_permittivity_r2scan": 3.24, "share_of_exact_exchange": 0.309, "orbitals_of_the_edges_r2scan": {"valence": {"O 2p": 0.981, "Al 3p": 0.006, "Ga 4p": 0.005}, "conduction": {"O 2s": 0.31, "O 2p": 0.066, "Al 3s": 0.23, "Al 3p": 0.005, "Ga 4s": 0.381, "Ga 4p": 0.008}}, "gap_eV": {"r²SCAN": 4.295, "HSE06": 5.439, "dielectric-dependent hybrid": 6.81, "that hybrid with spin–orbit coupling": 6.81}, "structure_before_relaxing_A": {"symbols": ["O", "O", "O", "O", "O", "O", "O", "O", "O", "O", "O", "O", "Al", "Al", "Al", "Al", "Al", "Ga", "Ga", "Ga"], "cell": [[5.667, 0.0, 0.0], [-2.881247, 11.565508, 0.0], [0.0, 0.0, 2.96588]], "positions": [[0.147964, 1.908309, 0.0], [2.692065, 2.000833, 0.0], [0.027321, 5.736492, 0.0], [2.758433, 5.829016, 0.0], [0.093688, 9.564675, 0.0], [2.637789, 9.657199, 0.0], [4.199056, 0.046262, 1.48294], [1.534311, 3.781921, 1.48294], [4.078412, 3.874445, 1.48294], [-1.292659, 7.691063, 1.48294], [1.251442, 7.783587, 1.48294], [-1.413303, 11.519246, 1.48294], [2.907938, 3.932273, 0.0], [-0.122185, 7.633235, 0.0], [1.318439, 1.850481, 1.48294], [1.467315, 9.715027, 1.48294], [4.245953, 1.040896, 0.0], [-1.4602, 10.524612, 0.0], [-0.019576, 4.741858, 1.48294], [2.805329, 6.82365, 1.48294]]}, "structure_after_relaxing_A": {"symbols": ["O", "O", "O", "O", "O", "O", "O", "O", "O", "O", "O", "O", "Al", "Al", "Al", "Al", "Al", "Ga", "Ga", "Ga"], "cell": [[5.667, 0.0, 0.0], [-2.881247, 11.565508, 0.0], [0.0, 0.0, 2.947759]], "positions": [[0.148091, 1.857936, 0.0], [2.713547, 1.986836, 0.0], [0.025316, 5.807509, 0.0], [2.76397, 5.750208, 0.0], [0.116901, 9.563309, 0.0], [2.585223, 9.676298, 0.0], [4.209468, 0.060603, 1.47388], [1.547841, 3.732345, 1.47388], [4.047773, 3.856796, 1.47388], [-1.257686, 7.716223, 1.47388], [1.236699, 7.820304, 1.47388], [-1.40775, 11.57347, 1.47388], [2.89181, 3.89717, 0.0], [-0.090232, 7.651351, 0.0], [1.325219, 1.83513, 1.47388], [1.435944, 9.752581, 1.47388], [4.249065, 1.041371, 0.0], [-1.473723, 10.513733, 0.0], [-0.023222, 4.730386, 1.47388], [2.813278, 6.831522, 1.47388]]}}], "superlattice": {"thicknesses_A": {"β-Al₁.₂₅Ga₀.₇₅O₃": 10.3, "β-Al₁.₅Ga₀.₅O₃": 10.3}, "atoms_held": [2, 5, 9, 12, 16, 19, 22, 25, 29, 32, 36, 39, 44, 47, 50, 53, 58, 61, 64, 67, 71, 74, 78, 81, 85, 88, 93, 96, 100, 103, 107, 110, 113, 116, 121, 124, 127, 130, 135, 138], "structure_before_relaxing_A": {"symbols": ["O", "O", "O", "O", "O", "O", "O", "O", "O", "O", "O", "O", "O", "O", "O", "O", "O", "O", "O", "O", "O", "O", "O", "O", "O", "O", "O", "O", "O", "O", "O", "O", "O", "O", "O", "O", "O", "O", "O", "O", "O", "O", "Al", "Al", "Al", "Al", "Al", "Al", "Al", "Al", "Al", "Al", "Al", "Al", "Al", "Al", "Al", "Al", "Al", "Al", "Ga", "Ga", "Ga", "Ga", "Ga", "Ga", "Ga", "Ga", "Ga", "Ga", "O", "O", "O", "O", "O", "O", "O", "O", "O", "O", "O", "O", "O", "O", "O", "O", "O", "O", "O", "O", "O", "O", "O", "O", "O", "O", "O", "O", "O", "O", "O", "O", "O", "O", "O", "O", "O", "O", "O", "O", "O", "O", "Al", "Al", "Al", "Al", "Al", "Al", "Al", "Al", "Al", "Al", "Al", "Al", "Al", "Al", "Al", "Al", "Al", "Al", "Al", "Al", "Al", "Ga", "Ga", "Ga", "Ga", "Ga", "Ga", "Ga"], "cell": [[5.667, 0.0, 0.0], [-2.881247, 11.565508, 0.0], [0.0, 0.0, 20.573]], "positions": [[0.148091, 1.857936, -0.0], [0.148091, 1.857936, 2.947759], [0.148091, 1.857936, 5.895518], [0.148091, 1.857936, 8.843277], [2.713547, 1.986836, 2.947759], [2.713547, 1.986836, 5.895518], [2.713547, 1.986836, 8.843277], [0.025316, 5.807509, -0.0], [0.025316, 5.807509, 2.947759], [0.025316, 5.807509, 5.895518], [0.025316, 5.807509, 8.843277], [2.76397, 5.750208, 2.947759], [2.76397, 5.750208, 5.895518], [2.76397, 5.750208, 8.843277], [0.116901, 9.563309, -0.0], [0.116901, 9.563309, 2.947759], [0.116901, 9.563309, 5.895518], [0.116901, 9.563309, 8.843277], [2.585223, 9.676298, 2.947759], [2.585223, 9.676298, 5.895518], [2.585223, 9.676298, 8.843277], [4.209468, 0.060603, 1.47388], [4.209468, 0.060603, 4.421639], [4.209468, 0.060603, 7.369398], [1.547841, 3.732345, 1.47388], [1.547841, 3.732345, 4.421639], [1.547841, 3.732345, 7.369398], [1.547841, 3.732345, 10.317157], [4.047773, 3.856796, 1.47388], [4.047773, 3.856796, 4.421639], [4.047773, 3.856796, 7.369398], [-1.257686, 7.716223, 1.47388], [-1.257686, 7.716223, 4.421639], [-1.257686, 7.716223, 7.369398], [-1.257686, 7.716223, 10.317157], [1.236699, 7.820304, 1.47388], [1.236699, 7.820304, 4.421639], [1.236699, 7.820304, 7.369398], [1.473497, 0.007962, 1.47388], [1.473497, 0.007962, 4.421639], [1.473497, 0.007962, 7.369398], [1.473497, 0.007962, 10.317157], [2.89181, 3.89717, -0.0], [2.89181, 3.89717, 2.947759], [2.89181, 3.89717, 5.895518], [2.89181, 3.89717, 8.843277], [-0.090232, 7.651351, 2.947759], [-0.090232, 7.651351, 5.895518], [-0.090232, 7.651351, 8.843277], [1.325219, 1.83513, 1.47388], [1.325219, 1.83513, 4.421639], [1.325219, 1.83513, 7.369398], [1.435944, 9.752581, 1.47388], [1.435944, 9.752581, 4.421639], [1.435944, 9.752581, 7.369398], [1.435944, 9.752581, 10.317157], [4.249065, 1.041371, -0.0], [4.249065, 1.041371, 2.947759], [4.249065, 1.041371, 5.895518], [4.249065, 1.041371, 8.843277], [-1.473723, 10.513733, 2.947759], [-1.473723, 10.513733, 5.895518], [-1.473723, 10.513733, 8.843277], [-0.023222, 4.730386, 1.47388], [-0.023222, 4.730386, 4.421639], [-0.023222, 4.730386, 7.369398], [2.813278, 6.831522, 1.47388], [2.813278, 6.831522, 4.421639], [2.813278, 6.831522, 7.369398], [2.813278, 6.831522, 10.317157], [0.162667, 1.8272, 11.782277], [0.162667, 1.8272, 14.712518], [0.162667, 1.8272, 17.642759], [2.708492, 1.967221, 11.782277], [2.708492, 1.967221, 14.712518], [2.708492, 1.967221, 17.642759], [2.708492, 1.967221, -0.0], [0.027198, 5.819328, 11.782277], [0.027198, 5.819328, 14.712518], [0.027198, 5.819328, 17.642759], [2.758555, 5.74618, 11.782277], [2.758555, 5.74618, 14.712518], [2.758555, 5.74618, 17.642759], [2.758555, 5.74618, -0.0], [0.077261, 9.598287, 11.782277], [0.077261, 9.598287, 14.712518], [0.077261, 9.598287, 17.642759], [2.623086, 9.738308, 11.782277], [2.623086, 9.738308, 14.712518], [2.623086, 9.738308, 17.642759], [2.623086, 9.738308, -0.0], [4.198749, 0.071037, 10.317157], [4.198749, 0.071037, 13.247398], [4.198749, 0.071037, 16.177639], [4.198749, 0.071037, 19.10788], [1.543709, 3.716749, 13.247398], [1.543709, 3.716749, 16.177639], [1.543709, 3.716749, 19.10788], [4.049428, 3.843397, 10.317157], [4.049428, 3.843397, 13.247398], [4.049428, 3.843397, 16.177639], [4.049428, 3.843397, 19.10788], [-1.263675, 7.722111, 13.247398], [-1.263675, 7.722111, 16.177639], [-1.263675, 7.722111, 19.10788], [1.242045, 7.848759, 10.317157], [1.242045, 7.848759, 13.247398], [1.242045, 7.848759, 16.177639], [1.242045, 7.848759, 19.10788], [-1.412996, 11.494471, 13.247398], [-1.412996, 11.494471, 16.177639], [-1.412996, 11.494471, 19.10788], [2.879989, 3.889404, 11.782277], [2.879989, 3.889404, 14.712518], [2.879989, 3.889404, 17.642759], [-0.094235, 7.676104, 11.782277], [-0.094235, 7.676104, 14.712518], [-0.094235, 7.676104, 17.642759], [-0.094235, 7.676104, -0.0], [1.337631, 1.789571, 10.317157], [1.337631, 1.789571, 13.247398], [1.337631, 1.789571, 16.177639], [1.337631, 1.789571, 19.10788], [1.448122, 9.775937, 13.247398], [1.448122, 9.775937, 16.177639], [1.448122, 9.775937, 19.10788], [4.25369, 1.042102, 11.782277], [4.25369, 1.042102, 14.712518], [4.25369, 1.042102, 17.642759], [-1.467937, 10.523406, 11.782277], [-1.467937, 10.523406, 14.712518], [-1.467937, 10.523406, 17.642759], [-1.467937, 10.523406, -0.0], [-0.022983, 4.72872, 10.317157], [-0.022983, 4.72872, 13.247398], [-0.022983, 4.72872, 16.177639], [-0.022983, 4.72872, 19.10788], [2.808737, 6.836788, 13.247398], [2.808737, 6.836788, 16.177639], [2.808737, 6.836788, 19.10788]]}, "structure_after_relaxing_A": {"symbols": ["O", "O", "O", "O", "O", "O", "O", "O", "O", "O", "O", "O", "O", "O", "O", "O", "O", "O", "O", "O", "O", "O", "O", "O", "O", "O", "O", "O", "O", "O", "O", "O", "O", "O", "O", "O", "O", "O", "O", "O", "O", "O", "Al", "Al", "Al", "Al", "Al", "Al", "Al", "Al", "Al", "Al", "Al", "Al", "Al", "Al", "Al", "Al", "Al", "Al", "Ga", "Ga", "Ga", "Ga", "Ga", "Ga", "Ga", "Ga", "Ga", "Ga", "O", "O", "O", "O", "O", "O", "O", "O", "O", "O", "O", "O", "O", "O", "O", "O", "O", "O", "O", "O", "O", "O", "O", "O", "O", "O", "O", "O", "O", "O", "O", "O", "O", "O", "O", "O", "O", "O", "O", "O", "O", "O", "Al", "Al", "Al", "Al", "Al", "Al", "Al", "Al", "Al", "Al", "Al", "Al", "Al", "Al", "Al", "Al", "Al", "Al", "Al", "Al", "Al", "Ga", "Ga", "Ga", "Ga", "Ga", "Ga", "Ga"], "cell": [[5.667, 0.0, 0.0], [-2.881247, 11.565508, 0.0], [0.0, 0.0, 20.573]], "positions": [[0.154236, 1.845621, 0.001072], [0.156313, 1.843571, 2.943222], [0.148091, 1.857936, 5.895518], [0.155943, 1.842067, 8.845837], [2.711278, 1.980274, 2.945446], [2.713547, 1.986836, 5.895518], [2.711144, 1.978281, 8.844073], [0.026167, 5.816704, 0.005276], [0.027349, 5.80991, 2.94815], [0.025316, 5.807509, 5.895518], [0.026851, 5.810014, 8.842192], [2.761933, 5.74924, 2.948112], [2.76397, 5.750208, 5.895518], [2.761826, 5.748317, 8.839712], [0.074677, 9.596638, 0.010741], [0.116746, 9.567681, 2.951588], [0.116901, 9.563309, 5.895518], [0.117726, 9.566268, 8.838398], [2.586806, 9.684831, 2.947889], [2.585223, 9.676298, 5.895518], [2.585816, 9.682821, 8.842513], [4.204022, 0.06767, 1.485624], [4.209468, 0.060603, 4.421639], [4.209595, 0.061479, 7.363964], [1.546173, 3.725688, 1.475801], [1.547841, 3.732345, 4.421639], [1.546706, 3.729241, 7.370164], [1.545558, 3.724049, 10.311621], [4.04929, 3.851296, 1.475117], [4.047773, 3.856796, 4.421639], [4.048706, 3.852246, 7.370732], [-1.260092, 7.717349, 1.481943], [-1.257686, 7.716223, 4.421639], [-1.257721, 7.714618, 7.366335], [-1.261047, 7.718601, 10.30565], [1.23954, 7.836055, 1.464299], [1.236699, 7.820304, 4.421639], [1.23719, 7.820156, 7.370225], [1.470089, -0.028091, 1.409745], [1.473497, 0.007962, 4.421639], [1.474534, 0.00373, 7.377639], [1.469782, -0.029037, 10.379165], [2.884747, 3.893143, 0.004169], [2.888833, 3.895897, 2.945604], [2.89181, 3.89717, 5.895518], [2.887772, 3.894457, 8.842726], [-0.092155, 7.658377, 2.950787], [-0.090232, 7.651351, 5.895518], [-0.091102, 7.657353, 8.838346], [1.331277, 1.814593, 1.470414], [1.325219, 1.83513, 4.421639], [1.327327, 1.830278, 7.368284], [1.442139, 9.765574, 1.466], [1.435944, 9.752581, 4.421639], [1.436353, 9.754079, 7.370435], [1.441264, 9.764853, 10.323148], [4.251757, 1.043274, 0.014655], [4.250671, 1.041967, 2.9545], [4.249065, 1.041371, 5.895518], [4.250626, 1.041234, 8.833557], [-1.471684, 10.526291, 2.928969], [-1.473723, 10.513733, 5.895518], [-1.471808, 10.520453, 8.864768], [-0.022495, 4.731671, 1.474468], [-0.023222, 4.730386, 4.421639], [-0.023569, 4.731216, 7.369751], [2.810555, 6.834857, 1.478261], [2.813278, 6.831522, 4.421639], [2.813311, 6.832836, 7.367637], [2.81049, 6.834123, 10.309053], [0.1537, 1.845562, 11.784915], [0.162667, 1.8272, 14.712518], [0.161309, 1.827516, 17.643596], [2.710249, 1.976771, 11.783373], [2.708492, 1.967221, 14.712518], [2.708555, 1.967524, 17.64492], [2.7105, 1.977561, 0.003317], [0.025393, 5.815815, 11.781291], [0.027198, 5.819328, 14.712518], [0.026844, 5.81977, 17.643954], [2.759904, 5.747587, 11.77877], [2.758555, 5.74618, 14.712518], [2.758296, 5.748694, 17.644778], [2.760222, 5.748722, 0.007745], [0.075109, 9.595802, 11.776426], [0.077261, 9.598287, 14.712518], [0.076418, 9.598704, 17.645794], [2.622331, 9.733472, 11.780776], [2.623086, 9.738308, 14.712518], [2.621899, 9.739065, 17.644749], [2.622005, 9.734799, 0.006483], [4.203617, 0.066132, 10.302082], [4.198688, 0.070948, 13.241844], [4.198749, 0.071037, 16.177639], [4.198248, 0.071023, 19.118495], [1.545056, 3.719737, 13.248804], [1.543709, 3.716749, 16.177639], [1.54492, 3.720313, 19.108984], [4.048577, 3.850232, 10.312484], [4.049053, 3.847697, 13.249173], [4.049428, 3.843397, 16.177639], [4.048915, 3.849606, 19.108953], [-1.264002, 7.723108, 13.244195], [-1.263675, 7.722111, 16.177639], [-1.263745, 7.722536, 19.1146], [1.239023, 7.834247, 10.324407], [1.241383, 7.848986, 13.24794], [1.242045, 7.848759, 16.177639], [1.241141, 7.849656, 19.111071], [-1.414976, 11.497815, 13.25488], [-1.412996, 11.494471, 16.177639], [-1.415712, 11.497219, 19.10119], [2.885005, 3.892577, 11.782251], [2.879989, 3.889404, 14.712518], [2.880822, 3.890285, 17.644115], [-0.093924, 7.669412, 11.77704], [-0.094235, 7.676104, 14.712518], [-0.094979, 7.675475, 17.645977], [-0.094482, 7.670336, 0.009936], [1.33088, 1.813947, 10.316433], [1.335805, 1.794594, 13.245803], [1.337631, 1.789571, 16.177639], [1.334772, 1.794566, 19.111033], [1.447533, 9.774812, 13.249058], [1.448122, 9.775937, 16.177639], [1.447245, 9.774904, 19.109939], [4.251465, 1.042812, 11.772697], [4.25369, 1.042102, 14.712518], [4.252834, 1.040413, 17.648137], [-1.469864, 10.518941, 11.800677], [-1.467937, 10.523406, 14.712518], [-1.468867, 10.523981, 17.639574], [-1.46961, 10.520644, -0.014696], [-0.023044, 4.729429, 10.313592], [-0.022301, 4.727681, 13.247856], [-0.022983, 4.72872, 16.177639], [-0.021995, 4.729467, 19.110333], [2.808204, 6.835608, 13.245546], [2.808737, 6.836788, 16.177639], [2.808006, 6.836101, 19.113073]]}}, "run_times": ["r²SCAN relaxation of a strained layer in the DFT code, 2 runs (20 atoms): 22 to 50 s each on 16 vCPUs (AMD EPYC, Intel Xeon).", "r²SCAN bands and permittivity of a strained layer in the DFT code, 2 runs (20 atoms): 74 to 92 s each on 16 vCPUs (AMD EPYC).", "r²SCAN, HSE06, dielectric-dependent hybrid and spin–orbit levels of a strained layer in the DFT code, 2 runs (20 atoms): 66 to 122 s each on 16 vCPUs (AMD EPYC).", "r²SCAN relaxation of the superlattice (140 atoms): 105 s on 16 vCPUs (AMD EPYC)."]}